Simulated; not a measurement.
{"formula": "Ca2Pb", "space_group": "Pnma", "property": "elastic stiffness", "method": {"name": "r²SCAN, from the stresses under strains of about 1% with the atoms relaxed, at 0 K", "program": "dft", "known_error": "In our tests of r²SCAN on semiconductors and insulators without moments, the bulk modulus was typically 6% from the measured one (167 crystals), and the shear modulus 4%, mostly too high (57)."}, "notes": ["The constants are the independent ones, in Voigt's notation, with x along a and y in the plane of a and b.", "The first three moduli are a polycrystal's, as Hill's means of Reuss's and Voigt's bounds, and they give the sound speeds and the Debye temperature. The hydrostatic bulk modulus is a single crystal's, in the limit of zero pressure. The minimum conductivity is Cahill's estimate of what vibrations alone would carry in the same solid fully disordered, at high temperature, and isn't the crystal's.", "An elastically stable crystal can still have unstable vibrations.", "The values leave out spin–orbit coupling.", "The remaining notes are on the crystal's structure and ground state.", "The ground state's two gaps alone don't show whether spin–orbit coupling has inverted the bands.", "Without spin–orbit coupling, the gap in r²SCAN of a compound of Pb, Bi or Po can be far wider than the real one, as it is in PbTe and Bi₂Te₃.", "With spin–orbit coupling a gap in r²SCAN is usually too narrow, unless the bands are inverted, so it needn't be nearer the real one than the gap without."], "structure": {"cell": {"a": 7.991, "b": 5.111, "c": 9.581}, "sites": [["Ca", "4c", 0.021, 0.25, 0.184], ["Ca", "4c", 0.1575, 0.25, 0.5717], ["Pb", "4c", 0.2507, 0.25, 0.8928]], "relaxed_in": "r²SCAN", "starting_structure": "a calculated one from the Materials Project"}, "values": {"bulk_modulus_GPa": 31.0, "shear_modulus_GPa": 18.2, "young_modulus_GPa": 45.7, "poisson_ratio": 0.25, "elastically_stable": true, "elastic_constants_GPa": {"C11": 36.2, "C12": 23.1, "C13": 16.2, "C22": 62.0, "C23": 28.1, "C33": 60.7, "C44": 19.5, "C55": 17.6, "C66": 27.6}, "density_g_per_cm3": 4.88, "hydrostatic_bulk_modulus_GPa": 29.3, "bulk_modulus_bounds_GPa": [29.3, 32.6], "shear_modulus_bounds_GPa": [17.4, 19.0], "universal_anisotropy_index": 0.58, "bulk_over_shear_modulus": 1.7, "young_moduli_along_x_y_z_GPa": [26.9, 41.4, 46.8], "linear_compressibilities_along_x_y_z_per_TPa": [20.9, 4.31, 8.9], "longitudinal_sound_speed_km_per_s": 3.37, "transverse_sound_speed_km_per_s": 1.93, "mean_sound_speed_km_per_s": 2.15, "debye_temperature_K": 200, "minimum_lattice_thermal_conductivity_W_per_m_K": 0.39}, "ground_state": {"method": "r²SCAN", "program": "dft", "energy_above_hull_meV_per_atom": 0, "magnetic_order": "none"}, "run_times": {"this_property": ["r²SCAN relaxation in a fixed cell for the elastic constants, 6 runs (12 atoms, 819 k-points): from 2.3 min (3 steps) to 3.0 min (4 steps) on 16 vCPUs (AMD EPYC), summing to 16 min."]}}